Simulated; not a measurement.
{"step": "Si–Si + H₂ → Si–H + H–Si", "site": "one of the stack's own Si–Si bonds", "place": "1.5 Å into the Si₀.₇₅Ge₀.₂₅ from interface 1, strained Si₀.₇₅Ge₀.₂₅(001) under SiO₂", "stack": "SiO₂ on strained Si₀.₇₅Ge₀.₂₅(001)", "series": ["the reactions of one bond (at Si90–Si98, one of the stack's own Si–Si bonds) in a stack of SiO₂ on strained Si₀.₇₅Ge₀.₂₅(001), by the reagent"], "model": "The clean cell has 208 atoms and is 10.9 × 10.9 Å in the plane. It repeats 18 Å of Si₀.₇₅Ge₀.₂₅ and 12 Å of amorphous SiO₂, with no vacuum. In the plane the Si₀.₇₅Ge₀.₂₅ has r²SCAN's lattice constant of Si (a = 5.444 Å). The alloy is ordered, but its atoms that bond to the film's anions are all Si, and so are those that bear H. Its band edges are those of a 16-atom cell of another order, which in r²SCAN lay within 0.06 eV (about 10% of the gap) of the mean of six random 64-atom ones. The film is one small, fully bonded network of about 2.2 g/cm³, which stands in for the glass. The channel's atoms with one, two and three bonds to O number 2, 5 and 2 at interface 1, and 2, 5 and 0 at interface 2. The cell has the bonds of a model of SiO₂ on Si(001). That is one of 48 networks that were annealed by switching bonds under a model of springs, with six H atoms on chosen sorts of site. The learned potential PET-MAD relaxed the lowest, and r²SCAN chose among eight for a low energy, a clean gap, a small field in the channel and a usual density. The cell was aged until 47 anneals and pushes with PET-MAD proposed nothing that r²SCAN put 0.01 eV lower. r²SCAN then relaxed its atoms and its period. A real interface has many local structures, and this is only one. The disorder of so small a cell leaves a built-in field of about 0.5 V/nm in the film, in HSE06, which shifts its levels with depth. The alloy's order has two planes of pure Si and two of half Ge in turn, which a trend with depth will follow. The three planes beside interface 2 have no Ge.", "method": "Plane-wave PAW DFT in our DFT code, with waves that fade out about a cutoff of 510 eV and end at 561, the one k-point (¼, ¼, ¼) and 0.01 eV of Gaussian smearing. A model of springs sketched routes for this step, with its possible partners and the sides from which they meet. A learned potential followed those, and proposed 4 routes. The meta-GGA r²SCAN took a single point at each one's top, and relaxed the ends of the lowest 3, with all atoms free in a fixed lattice. It ran a climbing-image nudged elastic band of five inner images on 2 of them, and the one with about the lowest top is given, with a preference for the named bonds and for low ends. The screened hybrid HSE06 then relaxed that route's ends and band again. The values in the double range-separated hybrid HISS are single points on HSE06's structures. The values in r²SCAN+rVV10 and the GGA RPBE are single points on r²SCAN's structures. The periodic images of each stage's fitted dipole are removed by this study's own model of layered dielectrics. Every functional's start, top and end were solved with a search for lower electronic states. This is one step at one site of one model, and another mechanism can be lower. The energies have no vibrations, tunnelling or temperature.", "known_errors": "Against 10 measured activation energies of H₂'s reaction with dangling bonds and of the H's loss, with zero-point terms, HSE06 was 0.35 eV off on average (16% of their size). That missed our marks, but beat predicting no change between like cases. The others' mean misses were: HISS 0.36 eV (17%), r²SCAN 0.39 eV (18%). At the Si and Ge of a channel, its barriers counted from H₂ in the gas were on average 0.33 eV too low (21%), and its energies to free an H atom 0.48 eV too high (18%). Some of the measured barriers count from H₂ dissolved in the oxide, which could move that first error by 0.1 eV (6%) either way. Those are all in Si, SiGe, SiC or SiO₂, and no other material's, passivant's or step's energy was checked. In 162 cases drawn at random, a wider search from another seed found a top over 0.1 eV lower in r²SCAN for 11, by up to 1.05 eV (65% of its barrier). In 124 cases, VASP's r²SCAN barrier on the same structures differed by 0.01 eV on average (0.9%).", "conventions": "The reaction energy is the end's less the start's. Each is this route's own local minimum, with the reactants or the products side by side, and their lowest form can lie well under it. Atoms keep their numbers in the clean stack, but for added ones and the site's own H, which follow those, and z runs across the layers. Each near atom is given in one periodic image, so a bond may cross the cell's edge. An IAO charge is an atom's charge in our DFT code's intrinsic atomic orbitals.", "bonds_in_HSE06": {"broken": ["Si90–Si98", "H209–H210"], "formed": ["Si90–H210", "Si98–H209"]}, "barrier_eV": {"HSE06": 1.12, "HISS": 1.25, "r²SCAN": 1.05, "r²SCAN+rVV10": 1.04, "RPBE": 1.01}, "reverse_barrier_eV": {"HSE06": 1.44, "HISS": 1.66, "r²SCAN": 1.46, "r²SCAN+rVV10": 1.46, "RPBE": 1.29}, "reaction_energy_eV": {"HSE06": -0.32, "HISS": -0.41, "r²SCAN": -0.41, "r²SCAN+rVV10": -0.42, "RPBE": -0.28}, "eV over the neutral site alone and H₂ in the gas": {"start": {"HSE06": 1.18, "HISS": 1.24, "r²SCAN": 1.24, "r²SCAN+rVV10": 1.15, "RPBE": 1.42}, "top": {"HSE06": 2.3, "HISS": 2.48, "r²SCAN": 2.29, "r²SCAN+rVV10": 2.19, "RPBE": 2.43}, "end": {"HSE06": 0.86, "HISS": 0.83, "r²SCAN": 0.83, "r²SCAN+rVV10": 0.73, "RPBE": 1.14}}, "agreement_of_the_functionals": {"spread_of_the_barrier": "0.24 eV, or 21% of HSE06's barrier", "all_give_the_reaction_energy_one_sign": true}, "paths": {"HSE06": {"distance_along_it_angstrom": [0.0, 0.14, 1.37, 2.14, 2.99, 3.99, 4.86], "uncorrected_energy_eV": [0.0, 0.0, 1.13, 0.81, 0.38, -0.19, -0.32], "lengths_angstrom": {"Si90–Si98": [2.32, 2.32, 2.65, 2.88, 2.84, 2.89, 3.01], "Si90–H210": [2.21, 2.23, 2.1, 2.05, 1.58, 1.51, 1.5], "Si98–H209": [2.6, 2.51, 1.73, 1.57, 1.52, 1.49, 1.47], "H209–H210": [0.77, 0.77, 1.25, 1.9, 1.93, 2.05, 2.16]}}, "r²SCAN": {"distance_along_it_angstrom": [0.0, 0.89, 2.1, 2.92, 3.89, 4.83, 5.68], "uncorrected_energy_eV": [0.0, 0.03, 1.06, 0.7, 0.2, -0.31, -0.41], "lengths_angstrom": {"Si90–Si98": [2.32, 2.32, 2.66, 2.89, 2.84, 2.91, 3.03], "Si90–H210": [2.24, 2.24, 2.13, 1.98, 1.56, 1.51, 1.49], "Si98–H209": [2.69, 2.46, 1.75, 1.57, 1.51, 1.48, 1.47], "H209–H210": [0.77, 0.76, 1.25, 1.87, 1.93, 2.06, 2.16]}}}, "hydrogen's_vibrations_in_r²SCAN": {"moving_atoms_with_all_others_held": ["H209", "H210"], "harmonic_modes_per_cm": {"start": [226, 435, 558, 709, 760, 3758], "top": ["916i", 556, 695, 847, 967, 1785], "end": [651, 738, 876, 1180, 2071, 2187], "H₂ in the gas": [4437]}, "zero_point_energy_to_add_eV": {"barrier": {"H": -0.099, "D": -0.07}, "top_over_H₂_in_the_gas": {"H": 0.03, "D": 0.02}, "reverse_barrier": {"H": -0.177, "D": -0.125}, "reaction_energy": {"H": 0.078, "D": 0.055}}}, "rates": {"about": "Estimates as (kT/h) exp(−barrier/kT), with any zero-point term above, and with no entropy or tunnelling. They are for atoms that already lie as at that end, so the supply of a reactant isn't in them. A barrier under 0.15 eV has none, nor has a path with no top between its ends, or an end that is held or that lies over a dip. The isotope ratio is from the harmonic partition functions of the modes above. An error of 0.1 eV is a factor of 18 at 125 °C, and of 6 at 400 °C.", "forward at 125 °C": {"log10_per_second": {"HSE06": 0.0, "HISS": -1.7, "r²SCAN": 0.9, "r²SCAN+rVV10": 1.0, "RPBE": 1.4}, "spread_in_decades": 3.1, "rate_over_that_with_D_for_every_moving_H": 3.3}, "forward at 400 °C": {"log10_per_second": {"HSE06": 5.5, "HISS": 4.5, "r²SCAN": 6.0, "r²SCAN+rVV10": 6.1, "RPBE": 6.3}, "spread_in_decades": 1.8, "rate_over_that_with_D_for_every_moving_H": 2.3}, "reverse at 125 °C": {"log10_per_second": {"HSE06": -3.1, "HISS": -5.9, "r²SCAN": -3.3, "r²SCAN+rVV10": -3.3, "RPBE": -1.2}, "spread_in_decades": 4.7, "rate_over_that_with_D_for_every_moving_H": 4.3}, "reverse at 400 °C": {"log10_per_second": {"HSE06": 3.7, "HISS": 2.0, "r²SCAN": 3.5, "r²SCAN+rVV10": 3.5, "RPBE": 4.8}, "spread_in_decades": 2.8, "rate_over_that_with_D_for_every_moving_H": 2.3}}, "electrons_in_HSE06": {"gap of Si₀.₇₅Ge₀.₂₅, eV": 0.91, "start": {"iao_charges": {"H209": 0.02, "H210": 0.0, "Si90": 0.47, "Si98": 1.07}}, "top": {"iao_charges": {"H209": -0.01, "H210": -0.25, "Si90": 0.64, "Si98": 1.21}}, "end": {"iao_charges": {"H209": -0.17, "H210": -0.15, "Si90": 0.67, "Si98": 1.18}}}, "ends_in_HSE06": {"start": [{"atom": "H209", "bonds_angstrom": {"H210": 0.77}}, {"atom": "H210", "bonds_angstrom": {"H209": 0.77}}, {"atom": "Si90", "bonds_angstrom": {"O108": 1.686, "Si98": 2.317, "Si82": 2.423, "Si81": 2.425}, "bond_angles_degrees": [86.8, 101.4, 108.0, 114.0, 120.2, 126.0]}, {"atom": "Si98", "bonds_angstrom": {"O203": 1.625, "O208": 1.647, "Si90": 2.317, "Ge95": 2.32}, "bond_angles_degrees": [103.7, 105.2, 109.0, 111.3, 113.0, 114.7]}], "end": [{"atom": "H209", "bonds_angstrom": {"Si98": 1.473}}, {"atom": "H210", "bonds_angstrom": {"Si90": 1.497}}, {"atom": "Si90", "bonds_angstrom": {"H210": 1.497, "O108": 1.669, "Si81": 2.306, "Si82": 2.351}, "bond_angles_degrees": [90.1, 100.6, 106.6, 112.0, 113.3, 126.3]}, {"atom": "Si98", "bonds_angstrom": {"H209": 1.473, "O203": 1.642, "O208": 1.649, "Ge95": 2.331}, "bond_angles_degrees": [97.1, 103.0, 108.3, 112.1, 115.3, 119.5]}]}, "near_atoms_in_HSE06_angstrom": {"start": {"H210": [-0.2, 0.36, 0.06], "H209": [0.49, 0.12, 0.3], "Si77": [1.46, -1.13, -1.22], "Si90": [-1.09, -0.9, 1.65], "Si76": [-1.22, 1.59, -1.31], "Si82": [0.09, -2.46, 0.21], "Si81": [-2.56, 0.2, 0.06], "Si66": [0.11, 0.19, -2.66], "Si85": [2.89, 0.26, 0.14], "Si98": [0.09, 0.74, 2.79], "Ge95": [1.66, 1.88, 1.51], "Si84": [0.15, 3.03, 0.02], "O108": [-1.82, -1.27, 3.12], "O208": [-1.09, 1.76, 3.33], "O203": [0.91, 0.16, 4.07], "Ge93": [1.47, -3.85, 1.55], "Ge91": [-3.91, 1.55, 1.46], "Si99": [-2.3, 2.72, 2.78], "O107": [-3.06, -2.99, 1.97], "Si97": [-3.33, -1.87, 3.11], "Si101": [3.18, -2.7, 2.78], "O171": [2.68, -1.82, 4.06], "Si123": [2.22, -0.45, 4.78], "Ge103": [2.83, 3.31, 3.17], "H106": [-1.07, -4.21, 3.45]}, "top, those over 0.1 Å from the start": {"H210": [0.0, 0.0, 0.0], "H209": [-0.05, 0.1, 1.25], "Si77": [1.34, -1.04, -1.13], "Si90": [-1.2, -1.0, 1.4], "Si81": [-2.64, 0.21, -0.01], "O108": [-1.75, -1.16, 2.99], "O208": [-1.16, 1.69, 3.3], "O203": [0.85, 0.04, 4.01]}, "end, those over 0.1 Å from the start": {"H210": [-0.4, 0.25, 1.23], "H209": [0.2, -0.76, 3.05], "Si90": [-1.31, -0.93, 1.24], "Si82": [0.02, -2.52, 0.12], "Si81": [-2.76, 0.18, -0.17], "Si98": [0.3, 0.71, 3.18], "Ge95": [1.61, 1.77, 1.57], "Si84": [0.13, 2.91, 0.04], "O108": [-1.92, -1.07, 2.78], "O208": [-1.07, 1.6, 3.4], "O203": [1.26, 0.73, 4.51], "Si99": [-2.23, 2.59, 2.78], "Si97": [-3.35, -1.81, 3.0], "O171": [2.66, -1.62, 3.97], "Si123": [2.42, -0.33, 4.94], "H106": [-1.11, -4.33, 3.46]}}, "other_routes_in_r²SCAN": ["Its top lies 0.07 eV under the given one's, and in it Si85–H209 also forms, Si98–H210 also forms and Si98–H209 doesn't change as named."], "run_times": ["r²SCAN relaxation in our DFT code (208 atoms): 37 s on 16 vCPUs (AMD EPYC).", "r²SCAN single point with a search for lower states in our DFT code, 4 runs (208 to 210 atoms): 97 to 217 s each on 16 vCPUs (AMD EPYC, Intel Xeon).", "sketches of the reaction's routes from a model of springs: 4 s on 2 vCPUs (AMD EPYC).", "searches for saddles and their ends with a learned potential, and not DFT (210 atoms): 82 s on one shared H100.", "r²SCAN single point in our DFT code, 4 runs (210 atoms): 38 to 55 s each on 16 vCPUs (AMD EPYC, Intel Xeon).", "r²SCAN relaxation of a reaction's end in our DFT code, 6 runs (210 atoms): 72 to 167 s each on 16 vCPUs (AMD EPYC, AMD EPYC 9755, Intel Xeon, Intel Xeon 6975P-C).", "r²SCAN elastic band in our DFT code, 2 runs (210 atoms): 462 to 700 s each on 16 vCPUs (AMD EPYC).", "HSE06 relaxation in our DFT code (208 atoms): 221 s on 16 vCPUs (AMD EPYC).", "HSE06 single point with a search for lower states in our DFT code (208 atoms): 34 s on one H100.", "HSE06 relaxation of a reaction's end in our DFT code, 2 runs (210 atoms): 196 to 511 s each on 16 vCPUs (AMD EPYC, Intel Xeon).", "HSE06 elastic band in our DFT code (210 atoms): 1,379 s on 32 vCPUs (AMD EPYC).", "HSE06 single point with a search for lower states in our DFT code, 3 runs (210 atoms): 549 to 828 s each on 32 vCPUs (AMD EPYC, Intel Xeon).", "HISS single point with a search for lower states in our DFT code, 3 runs (210 atoms): 513 to 860 s each on 32 vCPUs (AMD EPYC, Intel Xeon).", "HISS single point with a search for lower states in our DFT code (208 atoms): 58 s on one H200.", "RPBE single point with a search for lower states in our DFT code, 4 runs (208 to 210 atoms): 51 to 94 s each on 16 vCPUs (AMD EPYC).", "r²SCAN+rVV10 single point with a search for lower states in our DFT code, 4 runs (208 to 210 atoms): 75 to 95 s each on 16 vCPUs (AMD EPYC).", "r²SCAN displacements of hydrogen in our DFT code, 3 runs (210 atoms): 284 to 1,446 s each on 16 vCPUs (AMD EPYC, Intel Xeon)."]}